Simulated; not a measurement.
{"formula": "InN", "crystal": "InN", "space_group": "P6_3mc", "property": "how much a point defect lowers the lattice thermal conductivity", "of": {"defect": "P on In's site", "site": "2b (0.3333, 0.6667, -0.0022)", "charge": 2, "unpaired_electrons": 0, "guest's_distance_from_that_site_in_r²SCAN_Å": 0.01, "masses_amu": {"P": 31.0, "In": 114.8}, "1e20_per_cm3_as_percent_of_the_atoms": 0.16}, "series": ["Defects on In's site in InN, at a charge of +2, as scatterers of heat", "P on In's site in InN, at each charge, as a scatterer of heat", "P on In's site in different crystals, at a charge of +2, as a scatterer of heat"], "method": {"programs": "VASP 6.6.1 for the forces, phono3py 4.13 for three-phonon scattering and the Boltzmann equation, FourPhonon 1.3 for four-phonon scattering, and our own scripts for the sum over the three lowest branches, isotope scattering (by Tamura's formula), relaxations, force constants and T-matrix", "steps": ["The defect's spin and starting structure were taken from a separate search of ours in VASP, among several structures. By that search's energies in r²SCAN, set against HSE06's band edges, this is its stable charge for Fermi levels from 0 to 0.66 eV above the valence-band top, in a gap of 0.68 eV.", "It was relaxed in r²SCAN in supercells of 72 and 192 sites, and from r²SCAN's structure in HSE06 and in PBEsol in 72, each at that method's own lattice constants, in a uniform background charge. Since one k-point can distort a defect in the small supercell, r²SCAN relaxed it there with 3 symmetric ones, and the force that one alone then leaves was taken out of the other two methods' relaxations. Its distances and stretching constants are given for the large supercell in r²SCAN, and for the small one in the other two.", "In each of those, force constants were calculated for the guest and its first neighbours, and for any far-moved or spin-bearing atoms and their neighbours, by moves of ±0.02 Å, with symmetry used for equivalent atoms. In r²SCAN's small supercell that was done for the nearest 18 atoms, out to about the second neighbours, and every method takes the outer ones' part from there. HSE06 and PBEsol take the change from the small supercell to the large one from r²SCAN. Further out, to about 10 Å, the change in the force constants comes from the defect's strain and the pure crystal's third-order constants.", "Each phonon's rate of scattering is the T-matrix's, which holds to all orders for one defect in an endless crystal (after Mingo and others, 2010). It's averaged over the defect's orientations, multiplied by the concentration, and added to the phonon's other rates. A rate that is given for a frequency is a weighted mean over the phonons within about 12% of it, each scaled to it as the fourth power (or within about 20% and as the square, for the pure crystal's). So near a sharp resonance it can be far from the rate at that very frequency. Mass and bonds interfere, so their separate parts don't add up to the whole. A resonance here is a frequency at which one scattering channel's phase shift rises through an odd multiple of π/2, where that channel scatters as strongly as it can. It may be sharp or very broad, and is counted only if the shift goes on by at least 0.1π before it falls back. The shifts are found with the crystal's spectrum smoothed over about 0.2% of its highest frequency, so a resonance that needs a sharper feature of that spectrum, such as a flat band's edge, isn't counted. In 200 tests on coarser grids of frequencies and wavevectors, 96% gave the same result within 3%. In the others the lowest resonance moved by up to 60%, or was found on only one grid.", "The pure crystal was relaxed in each method, at 0 K and with no thermal expansion. HSE06's was relaxed in r²SCAN with the hybrid's change in the forces and stress added, as found in a supercell of 72 atoms.", "Its harmonic force constants come from moving each atom by ±0.02 Å, in r²SCAN in a supercell of 192 atoms. HSE06's and PBEsol's are those, plus the method's own difference from r²SCAN in 72 atoms. Each supercell has one k-point, away from Γ, and a cutoff of 420 eV. The dipoles' long-range part has VASP's Born charges in PBEsol, and the electronic permittivity in HSE06 from our DFT code. It's multiplied by 1.08 in HSE06 and 0.89 in PBEsol, as fitted to their distant force constants.", "Its third- and fourth-order constants were fitted to the forces in small, randomly shaken supercells, in r²SCAN and in PBEsol. HSE06 has no fit of its own. It takes r²SCAN's, with the third order multiplied by 1.02, the ratio of the two methods' cubic forces in one shaken supercell.", "The conductivity is the lattice's alone, with three-phonon, four-phonon and natural isotope scattering, and is a mean over directions unless one is named. Relaxation times were summed over a mesh of 10,625 wavevectors, except in the three lowest branches, which our own script summed over 6,000 distinct ones that crowd towards Γ. There the three- and four-phonon rates are interpolated, with the three-phonon ones near Γ calculated on meshes two and four times as fine. For longer waves than were calculated, both are taken to fall as the square of the frequency. What the full solution of the Boltzmann equation adds to the relaxation times' result was taken from a mesh of 2,025 wavevectors, and the tunnelling between branches was added."], "known_error": "This method missed our pass mark against measurements at 300 K. For 11 impurities that give few free carriers, r²SCAN's added thermal resistivity is typically off by a factor of 1.6, either way, where the mark was 1.5. The worst three are off by 2.5 to 3, and the conductivity itself typically by 22%. Of 21 pairs of their samples that differ clearly, 15 are in the right order. A twelfth impurity gave no result. It's much worse for dopants that give free carriers. For five in Si, 3C-SiC and GaN, the measured added resistivity is typically four times r²SCAN's, and can be far more, probably because the carriers' own scattering is left out. So these values aren't those of a crystal with that many free carriers. The change in the force constants is cut off beyond the nearest atoms, in every method alike. Against r²SCAN's own forces for a frozen sound wave, on ten dopants, that put the bonds' part of the scattering off by about 10% in the middle of the acoustic band, and by a typical factor of 1.5 (2.7 at worst) at the lowest frequencies tested, either way. Against published calculations of 12 defects, r²SCAN's added resistivity is within 40% for nine. For three shallow dopants it's about two to four times smaller than theirs, which we haven't explained."}, "results": {"r²SCAN": {"mean_conductivity_at_300_K_without_free_carriers_W_per_m_K": {"pure": 114, "1e17 per cm³": 113, "1e18 per cm³": 111, "1e19 per cm³": 92.5, "1e20 per cm³": 51.7, "1e21 per cm³": 19.5}, "defects_per_cm3_that_lower_it_by": {"a tenth": 4.2e+18, "half": 7.5e+19}, "with_1e20_defects_per_cm3": {"fall_at_300_K_percent": 55, "added_thermal_resistivity_at_300_K_m_K_per_kW": 11, "conductivity_at_300_K_with_part_of_the_scattering_W_per_m_K": {"the change of mass alone": 68.6, "the change of the bonds alone": 58.7}, "other_conductivities_W_per_m_K": {"across c, at 300 K": {"pure": 111, "with_defects": 50.6}, "along c, at 300 K": {"pure": 120, "with_defects": 53.8}, "at 200 K": {"pure": 196, "with_defects": 73.3}, "at 400 K": {"pure": 78.2, "with_defects": 40.5}, "at 600 K": {"pure": 46.4, "with_defects": 28.6}, "with boundaries that limit free paths to 20 nm, at 300 K": {"pure": 12.7, "with_defects": 8.71}, "with boundaries that limit free paths to 100 nm, at 300 K": {"pure": 35.3, "with_defects": 17.7}, "with boundaries that limit free paths to 1000 nm, at 300 K": {"pure": 80.0, "with_defects": 33.4}}, "below_which_half_of_the_heat_is_carried_by_relaxation_times_at_300_K": {"frequency_THz": {"pure": 2.7}, "free_path_nm": {"pure": 260}}, "mean_scattering_rates_of_phonons_at_300_K_per_ns": {"0.5 THz": {"by_the_defects": 0.016, "by_their_mass_alone": 0.01, "by_their_bonds_alone": 0.0054, "in_the_pure_crystal": 1.4}, "1 THz": {"by_the_defects": 0.27, "by_their_mass_alone": 0.16, "by_their_bonds_alone": 0.12, "in_the_pure_crystal": 3.0}, "1.5 THz": {"by_the_defects": 1.7, "by_their_mass_alone": 0.74, "by_their_bonds_alone": 1.0, "in_the_pure_crystal": 5.3}, "2 THz": {"by_the_defects": 7.4, "by_their_mass_alone": 2.2, "by_their_bonds_alone": 6.0, "in_the_pure_crystal": 11}, "3 THz": {"by_the_defects": 61, "by_their_mass_alone": 18, "by_their_bonds_alone": 58, "in_the_pure_crystal": 38}, "4 THz": {"by_the_defects": 86, "by_their_mass_alone": 46, "by_their_bonds_alone": 75, "in_the_pure_crystal": 25}}}, "lowest_resonance": {"frequency_THz": 4.7}, "the_guest's_neighbours": [{"to": "4 N", "distance_Å": 1.71, "stretching_constant_eV_per_Å2": 10.1}], "In's_neighbours_in_the_pure_crystal": [{"to": "3 N", "distance_Å": 2.16, "stretching_constant_eV_per_Å2": 7.0}, {"to": "1 N", "distance_Å": 2.17, "stretching_constant_eV_per_Å2": 6.5}], "principal_stiffnesses_against_moving_that_atom_alone_eV_per_Å2": {"P": [30.0, 30.0, 30.0], "In in the pure crystal": [13.9, 14.7, 14.7]}}, "HSE06": {"mean_conductivity_at_300_K_without_free_carriers_W_per_m_K": {"pure": 128, "1e17 per cm³": 127, "1e18 per cm³": 124, "1e19 per cm³": 102, "1e20 per cm³": 56.6, "1e21 per cm³": 22.0}, "defects_per_cm3_that_lower_it_by": {"a tenth": 3.7e+18, "half": 6.9e+19}, "with_1e20_defects_per_cm3": {"fall_at_300_K_percent": 56, "added_thermal_resistivity_at_300_K_m_K_per_kW": 9.9, "conductivity_at_300_K_with_part_of_the_scattering_W_per_m_K": {"the change of mass alone": 75.5, "the change of the bonds alone": 64.3}, "other_conductivities_W_per_m_K": {"across c, at 300 K": {"pure": 126, "with_defects": 55.8}, "along c, at 300 K": {"pure": 132, "with_defects": 58.1}, "at 200 K": {"pure": 221, "with_defects": 81.0}, "at 400 K": {"pure": 87.6, "with_defects": 44.2}, "at 600 K": {"pure": 52.0, "with_defects": 31.3}, "with boundaries that limit free paths to 20 nm, at 300 K": {"pure": 13.3, "with_defects": 8.93}, "with boundaries that limit free paths to 100 nm, at 300 K": {"pure": 37.6, "with_defects": 18.1}, "with boundaries that limit free paths to 1000 nm, at 300 K": {"pure": 87.7, "with_defects": 34.9}}, "below_which_half_of_the_heat_is_carried_by_relaxation_times_at_300_K": {"frequency_THz": {"pure": 2.8}, "free_path_nm": {"pure": 280}}, "mean_scattering_rates_of_phonons_at_300_K_per_ns": {"0.5 THz": {"by_the_defects": 0.014, "by_their_mass_alone": 0.0093, "by_their_bonds_alone": 0.0042, "in_the_pure_crystal": 1.1}, "1 THz": {"by_the_defects": 0.23, "by_their_mass_alone": 0.14, "by_their_bonds_alone": 0.093, "in_the_pure_crystal": 2.6}, "1.5 THz": {"by_the_defects": 1.4, "by_their_mass_alone": 0.67, "by_their_bonds_alone": 0.8, "in_the_pure_crystal": 4.8}, "2 THz": {"by_the_defects": 6.1, "by_their_mass_alone": 2.0, "by_their_bonds_alone": 4.7, "in_the_pure_crystal": 9.6}, "3 THz": {"by_the_defects": 64, "by_their_mass_alone": 16, "by_their_bonds_alone": 61, "in_the_pure_crystal": 38}, "4 THz": {"by_the_defects": 86, "by_their_mass_alone": 42, "by_their_bonds_alone": 78, "in_the_pure_crystal": 25}}}, "lowest_resonance": {"frequency_THz": 3.8}, "the_guest's_neighbours": [{"to": "1 N", "distance_Å": 1.71, "stretching_constant_eV_per_Å2": 10.6}, {"to": "3 N", "distance_Å": 1.71, "stretching_constant_eV_per_Å2": 9.8}], "In's_neighbours_in_the_pure_crystal": [{"to": "4 N", "distance_Å": 2.16, "stretching_constant_eV_per_Å2": 6.9}], "principal_stiffnesses_against_moving_that_atom_alone_eV_per_Å2": {"P": [31.5, 31.7, 31.7], "In in the pure crystal": [14.2, 15.1, 15.1]}}, "PBEsol": {"mean_conductivity_at_300_K_without_free_carriers_W_per_m_K": {"pure": 109, "1e17 per cm³": 108, "1e18 per cm³": 106, "1e19 per cm³": 89.2, "1e20 per cm³": 50.7, "1e21 per cm³": 19.2}, "defects_per_cm3_that_lower_it_by": {"a tenth": 4.5e+18, "half": 8.2e+19}, "with_1e20_defects_per_cm3": {"fall_at_300_K_percent": 53, "added_thermal_resistivity_at_300_K_m_K_per_kW": 11, "conductivity_at_300_K_with_part_of_the_scattering_W_per_m_K": {"the change of mass alone": 66.5, "the change of the bonds alone": 57.8}, "other_conductivities_W_per_m_K": {"across c, at 300 K": {"pure": 106, "with_defects": 49.6}, "along c, at 300 K": {"pure": 115, "with_defects": 52.9}, "at 200 K": {"pure": 188, "with_defects": 72.5}, "at 400 K": {"pure": 74.4, "with_defects": 39.5}, "at 600 K": {"pure": 43.9, "with_defects": 27.7}, "with boundaries that limit free paths to 20 nm, at 300 K": {"pure": 12.3, "with_defects": 8.55}, "with boundaries that limit free paths to 100 nm, at 300 K": {"pure": 33.9, "with_defects": 17.6}, "with boundaries that limit free paths to 1000 nm, at 300 K": {"pure": 76.4, "with_defects": 33.0}}, "below_which_half_of_the_heat_is_carried_by_relaxation_times_at_300_K": {"frequency_THz": {"pure": 2.6}, "free_path_nm": {"pure": 280}}, "mean_scattering_rates_of_phonons_at_300_K_per_ns": {"0.5 THz": {"by_the_defects": 0.017, "by_their_mass_alone": 0.011, "by_their_bonds_alone": 0.006, "in_the_pure_crystal": 1.4}, "1 THz": {"by_the_defects": 0.29, "by_their_mass_alone": 0.17, "by_their_bonds_alone": 0.13, "in_the_pure_crystal": 3.1}, "1.5 THz": {"by_the_defects": 1.8, "by_their_mass_alone": 0.79, "by_their_bonds_alone": 1.1, "in_the_pure_crystal": 5.5}, "2 THz": {"by_the_defects": 7.9, "by_their_mass_alone": 2.4, "by_their_bonds_alone": 6.4, "in_the_pure_crystal": 11}, "3 THz": {"by_the_defects": 56, "by_their_mass_alone": 20, "by_their_bonds_alone": 53, "in_the_pure_crystal": 37}, "4 THz": {"by_the_defects": 83, "by_their_mass_alone": 49, "by_their_bonds_alone": 68, "in_the_pure_crystal": 23}}}, "lowest_resonance": {"frequency_THz": 4.0}, "the_guest's_neighbours": [{"to": "1 N", "distance_Å": 1.72, "stretching_constant_eV_per_Å2": 10.3}, {"to": "3 N", "distance_Å": 1.72, "stretching_constant_eV_per_Å2": 9.6}], "In's_neighbours_in_the_pure_crystal": [{"to": "4 N", "distance_Å": 2.16, "stretching_constant_eV_per_Å2": 6.8}], "principal_stiffnesses_against_moving_that_atom_alone_eV_per_Å2": {"P": [29.0, 29.3, 29.3], "In in the pure crystal": [13.5, 14.2, 14.2]}}}, "agreement": "At 300 K, 1e20 of these defects per cm³ lower the mean conductivity by 55% in r²SCAN, 56% in HSE06 and 53% in PBEsol. So the methods agree closely on the added resistivity, whose largest value is 1.07 times the smallest. Beside that of the In that it replaces, the guest's mean stiffness is 108% higher in r²SCAN, 114% higher in HSE06 and 109% higher in PBEsol. In every method the changes of mass and of the bonds scatter about equally. The lowest resonance is at 4.7 THz in r²SCAN, 3.8 THz in HSE06 and 4.0 THz in PBEsol.", "structure": {"host": {"cell_in_Å": {"r²SCAN": {"a": 3.552, "c": 5.729}, "HSE06": {"a": 3.541, "c": 5.712}, "PBEsol": {"a": 3.538, "c": 5.716}}, "sites_in_r²SCAN": [["In", "2b", 0.3333, 0.6667, -0.0022], ["N", "2b", 0.3333, 0.6667, 0.3772]], "starting_structure": "a measured one from the Crystallography Open Database"}, "the_guest's_place_in_r²SCAN_as_fractions_of_the_cell": [0.334, 0.667, 0.0], "nearby_atoms_in_r²SCAN_in_Å_from_the_guest_with_x_along_a_and_y_in_the_plane_of_a_and_b": [["P", 0.0, 0.0, 0.0], ["N", 0.0, 0.0, 1.71], ["N", 1.4, -0.81, -0.56], ["N", 0.0, 1.61, -0.56], ["N", -1.4, -0.81, -0.56], ["In", 1.77, -1.02, 2.78], ["In", 0.0, 2.04, 2.78], ["In", -1.77, -1.02, 2.78], ["In", 1.72, -1.0, -2.86], ["In", 0.0, 1.99, -2.86], ["In", -1.72, -1.0, -2.85], ["In", -1.78, 3.02, 0.0], ["In", 1.72, -3.05, 0.0], ["In", 3.5, 0.04, 0.0], ["In", 1.78, 3.02, 0.0], ["In", -3.5, 0.04, 0.0], ["In", -1.72, -3.05, 0.0], ["N", 0.0, 0.0, -3.62]]}, "notes": {"on all the methods": ["These values are for this defect alone, spread at random, with no clusters or precipitates. The higher concentrations may be far more than the crystal can dissolve.", "A charged defect comes with free carriers or with other defects that balance its charge, and their own scattering is left out, as is any heat that carriers conduct. For a shallow dopant, the free carriers can scatter more than the dopant does.", "The charge's pull on the ions is included only within the supercell. In 16 tests in r²SCAN, carrying it on to 11 Å by Coulomb's law typically raised the added resistivity by about 10% (from −4 to +21%), so it's probably a little low here, unless other charges screen that pull. The rates at the lowest frequencies typically rose by half, and at most nearly threefold, while some others fell. In 56 more tests it moved the lowest resonance by over 10% in about a tenth, and at most by a factor of two.", "Spin–orbit coupling is left out.", "In r²SCAN, the added resistivity at 1e20 per cm³ changes by 2% without the finest mesh of wavevectors, by relaxation times, and by 0.22% if the second neighbours' own force constants come from the strain alone.", "The pure crystal's band gap closes, or nearly so, at Γ in PBEsol. The supercells' k-points avoid Γ, and have a gap.", "The pure crystal's own force constants and scattering rates were calculated once beforehand, in 780 core-hours, which the runs below leave out.", "VASP prints its BRMIX warning once in a charged cell's first, rough run, since that starts from neutral atoms' density. That one is harmless."]}, "run_times": ["r²SCAN relaxation in VASP, 2 runs (72 to 192 atoms): 1,364 to 3,958 s each on 32 vCPUs (AMD EPYC).", "r²SCAN relaxation in VASP (72 atoms): 151 s on 16 vCPUs (AMD EPYC).", "r²SCAN force constants in VASP, 3 runs (72 atoms): 747 to 2,280 s each on 16 vCPUs (AMD EPYC, Intel Xeon).", "the change in the force constants, and the supercell's stability, 4 runs: 1 to 3 s each on 4 vCPUs (AMD EPYC, Intel Xeon).", "r²SCAN force constants in VASP, 6 runs (192 atoms): 3,482 to 6,853 s each on 32 vCPUs (AMD EPYC, Intel Xeon).", "the T-matrix, and the Boltzmann equation in phono3py, 3 runs: 169 to 208 s each on 16 vCPUs (AMD EPYC, Intel Xeon).", "the scattering's phase shifts, for any resonances, 3 runs: 54 to 80 s each on 16 vCPUs (AMD EPYC, Intel Xeon).", "HSE06 relaxation in VASP (72 atoms): 1,046 s on 32 vCPUs (AMD EPYC).", "HSE06 force constants in VASP, 6 runs (72 atoms): 1,697 to 2,384 s each on 32 vCPUs (AMD EPYC).", "PBEsol relaxation in VASP (72 atoms): 250 s on 16 vCPUs (AMD EPYC).", "PBEsol force constants in VASP (72 atoms): 2,992 s on 16 vCPUs (AMD EPYC)."]}